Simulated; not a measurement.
{"formula": "YRh2In", "space_group": "P4/mmm", "property": "Bader charges", "method": {"name": "r²SCAN, with Bader's analysis of the density", "program": "our DFT code", "known_error": "In our tests on over 100 crystals, our DFT code's and VASP's mean charges of an element differed by 0.01 e in the median, and by about 0.3 e at most, in perchlorates, where our DFT code's match a calculation with all the electrons."}, "notes": ["A Bader charge is not an oxidation state: in a salt it's usually smaller, and in an alloy it also counts how the atoms share the space.", "Our own script averages the atoms' charges, and gives any maximum of the density on a bond between two like atoms of a non-metal or metalloid to those atoms.", "Electrons between the atoms, as in an electride, count as an atom's unless the density has a maximum there."], "structure": {"cell": {"a": 4.498, "c": 3.531}, "sites": [["Y", "1a", 0, 0, 0], ["Rh", "2e", 0, 0.5, 0.5], ["In", "1c", 0.5, 0.5, 0]], "relaxed_in": "r²SCAN", "starting_structure": "a calculated one from the Open Quantum Materials Database"}, "values": {"mean_charges_e": {"Y": 1.64, "Rh": -0.98, "In": 0.32}, "mean_basin_volumes_Å3": {"Y": 13.3, "Rh": 20.4, "In": 17.4}}, "ground_state": {"method": "r²SCAN", "program": "our DFT code", "energy_above_hull_meV_per_atom": 0, "magnetic_order": "none"}, "run_times": {"this_property": ["Our DFT code, r²SCAN single point with Bader charges (4 atoms, 2,904 k-points): 20 s on 4 vCPUs (AMD EPYC)."]}}